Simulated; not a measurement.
{"formula": "HfV2", "space_group": "Fd-3m", "property": "sound and Debye temperature", "units": {"Debye temperature": "K", "longitudinal speed of sound": "km/s", "transverse speed of sound": "km/s"}, "notes": ["The starting structure is a measured one from the Crystallography Open Database, with 6 atoms in the primitive cell.", "Each ground state has the lowest of a few collinear magnetic orders, which needn't be the real crystal's.", "A method without structure_from relaxed the crystal itself. Its time sums all of its runs on this crystal, with any search of magnetic orders. A method with structure_from starts from that ground state, whose runs its time leaves out, and so does one with relaxed_again_from, which then relaxes the crystal by its own method. Runs on elements and free atoms, which many crystals share, are mostly left out too. Machines differ, so like runs' times can differ severalfold. K-points are counted before symmetry."], "caution": "Some of these results are doubtful; see the notes after them.", "calculated": {"the local density approximation": [{"method": "LDA, from the elastic constants", "program": "our DFT code", "structure_from": "LDA", "calculation": "Christoffel's equation for sound", "values": {"longitudinal speed of sound": 4.2, "transverse speed of sound": 0.957, "Debye temperature": 131}, "vCPU_hours": 0.22, "longest_run": "Our DFT code, LDA relaxation in a fixed cell for the elastic constants (6 atoms, 14×14×14 k-mesh, 3 steps): 25 s on 16 vCPUs (AMD EPYC)"}], "GGAs": [{"method": "AM05, from the elastic constants", "program": "VASP 6.6.1", "structure_from": "AM05", "calculation": "Christoffel's equation for sound", "values": {"longitudinal speed of sound": 3.99, "transverse speed of sound": 0.505, "Debye temperature": 67.8}}, {"method": "PBEsol, from the elastic constants", "program": "our DFT code", "structure_from": "PBEsol", "calculation": "Christoffel's equation for sound", "values": {"longitudinal speed of sound": 4.02, "transverse speed of sound": 0.572, "Debye temperature": 77.1}, "vCPU_hours": 0.66, "longest_run": "Our DFT code, PBEsol relaxation in a fixed cell for the elastic constants (6 atoms, 13×13×13 k-mesh, 3 steps): 99 s on 16 vCPUs (Intel Xeon)"}, {"method": "revPBE, from the elastic constants", "program": "our DFT code", "structure_from": "revPBE", "calculation": "Christoffel's equation for sound", "magnetic_order_of_its_ground_state": "ferromagnetic, undecided", "values": {"longitudinal speed of sound": 3.85, "transverse speed of sound": 0.891, "Debye temperature": 119}, "vCPU_hours": 3.1, "longest_run": "Our DFT code, revPBE relaxation in a fixed cell for the elastic constants (6 atoms, 13×13×13 k-mesh, spin-polarised, 3 steps): 6.9 min on 4 vCPUs (Intel Xeon)", "notes_on_the_results": {"notes": ["The magnetic state is fragile: under strains of about 2%, at least one cell lost over half of its moment, doubled it or changed its pattern of moments."]}}], "GGAs with dispersion forces": [{"method": "optB86b-vdW, from the elastic constants", "program": "VASP 6.6.1", "structure_from": "optB86b-vdW", "calculation": "Christoffel's equation for sound", "values": {"longitudinal speed of sound": 4.01, "transverse speed of sound": 0.541, "Debye temperature": 72.7}}, {"method": "optB88-vdW, from the elastic constants", "program": "VASP 6.6.1", "structure_from": "optB88-vdW", "calculation": "Christoffel's equation for sound", "values": {"longitudinal speed of sound": 4.0, "transverse speed of sound": 0.556, "Debye temperature": 74.6}}, {"method": "PBE+D3, from the elastic constants", "program": "our DFT code", "structure_from": "PBE+D3", "calculation": "Christoffel's equation for sound", "values": {"longitudinal speed of sound": 4.03, "transverse speed of sound": 0.673, "Debye temperature": 91.4}, "vCPU_hours": 0.32, "longest_run": "Our DFT code, PBE+D3 relaxation in a fixed cell for the elastic constants (6 atoms, 13×13×13 k-mesh, 3 steps): 36 s on 16 vCPUs (AMD EPYC)"}, {"method": "rev-vdW-DF2, from the elastic constants", "program": "VASP 6.6.1", "structure_from": "rev-vdW-DF2", "calculation": "Christoffel's equation for sound", "values": {"longitudinal speed of sound": 4.0, "transverse speed of sound": 0.557, "Debye temperature": 75.0}}, {"method": "revPBE+D3, from the elastic constants", "program": "our DFT code", "structure_from": "revPBE+D3", "calculation": "Christoffel's equation for sound", "values": {"longitudinal speed of sound": 4.07, "transverse speed of sound": 0.836, "Debye temperature": 114}, "vCPU_hours": 0.49, "longest_run": "Our DFT code, revPBE+D3 relaxation in a fixed cell for the elastic constants (6 atoms, 14×14×14 k-mesh, 3 steps): 79 s on 16 vCPUs (Intel Xeon)"}, {"method": "vdW-DF-cx, from the elastic constants", "program": "VASP 6.6.1", "structure_from": "vdW-DF-cx", "calculation": "Christoffel's equation for sound", "values": {"longitudinal speed of sound": 4.03, "transverse speed of sound": 0.603, "Debye temperature": 81.3}}, {"method": "vdW-DF3-opt2, from the elastic constants", "program": "VASP 6.6.1", "structure_from": "vdW-DF3-opt2", "calculation": "Christoffel's equation for sound", "values": {"longitudinal speed of sound": 4.02, "transverse speed of sound": 0.609, "Debye temperature": 82.1}}], "meta-GGAs": [{"method": "LAK, from the elastic constants", "program": "VASP 6.6.1", "structure_from": "LAK", "calculation": "Christoffel's equation for sound", "magnetic_order_of_its_ground_state": "antiferromagnetic", "values": {"longitudinal speed of sound": 4.71, "transverse speed of sound": 2.44, "Debye temperature": 312}}, {"method": "r²SCAN+D4, from the elastic constants", "program": "our DFT code", "structure_from": "r²SCAN+D4", "calculation": "Christoffel's equation for sound", "magnetic_order_of_its_ground_state": "antiferromagnetic", "values": {"longitudinal speed of sound": 4.2, "transverse speed of sound": 1.92, "Debye temperature": 251}, "vCPU_hours": 11, "longest_run": "Our DFT code, r²SCAN+D4 relaxation in a fixed cell for the elastic constants (12 atoms, 1,690 k-points, spin-polarised, 6 steps): 13 min on 16 vCPUs (AMD EPYC)"}, {"method": "r²SCAN+rVV10, from the elastic constants", "program": "our DFT code", "structure_from": "r²SCAN+rVV10", "calculation": "Christoffel's equation for sound", "magnetic_order_of_its_ground_state": "ferrimagnetic", "values": {"longitudinal speed of sound": 4.18, "transverse speed of sound": 1.83, "Debye temperature": 241}, "vCPU_hours": 36, "longest_run": "Our DFT code, r²SCAN+rVV10 relaxation in a fixed cell for the elastic constants (12 atoms, 1,690 k-points, spin-polarised, 8 steps): 38 min on 16 vCPUs (AMD EPYC)", "notes_on_the_results": {"notes": ["Its relaxed structure has space group I4_122, to within 0.1 Å.", "Its ground state is ferrimagnetic by opposed spins, unequal in size or number, on sites that are all alike in the starting structure."]}}, {"method": "r²SCAN, from the elastic constants", "program": "our DFT code", "structure_from": "r²SCAN", "calculation": "Christoffel's equation for sound", "magnetic_order_of_its_ground_state": "antiferromagnetic", "values": {"longitudinal speed of sound": 4.23, "transverse speed of sound": 1.95, "Debye temperature": 254}, "vCPU_hours": 17, "longest_run": "Our DFT code, r²SCAN relaxation in a fixed cell for the elastic constants (12 atoms, 1,690 k-points, spin-polarised, 6 steps): 24 min on 16 vCPUs (Intel Xeon)"}, {"method": "r²SCAN, from the elastic constants", "program": "VASP 6.6.1", "structure_from": "r²SCAN", "calculation": "Christoffel's equation for sound", "magnetic_order_of_its_ground_state": "antiferromagnetic", "values": {"longitudinal speed of sound": 4.23, "transverse speed of sound": 1.95, "Debye temperature": 255}}, {"method": "SCAN, from the elastic constants", "program": "VASP 6.6.1", "structure_from": "SCAN", "calculation": "Christoffel's equation for sound", "magnetic_order_of_its_ground_state": "antiferromagnetic", "values": {"longitudinal speed of sound": 3.99}}], "hybrid functionals": [{"method": "HSE06+D3, from the polycrystal's moduli", "program": "our DFT code", "structure_from": "HSE06+D3", "calculation": "small strains in HSE06", "magnetic_order_of_its_ground_state": "antiferromagnetic", "caution": "Some of these results are doubtful; see the notes after them.", "values": {"Debye temperature": 351}, "vCPU_hours": 49, "longest_run": "Our DFT code, r²SCAN+rVV10 relaxation in a fixed cell for the elastic constants (12 atoms, 1,089 k-points, spin-polarised, 6 steps): 21 min on 16 vCPUs (Intel Xeon)", "notes_on_the_results": {"notes": ["Our DFT code strained the relaxed crystal in HSE06+D3. Its largest moment is 1.57 μB. Its stresses are corrected for a coarse k-mesh by runs of r²SCAN+rVV10.", "The constants are rough, as the moments change abruptly under strain.", "With 32 k-points on the coarse mesh in place of 27, the bulk and shear moduli are 133 and 67.8 GPa, and single strains' stiffnesses move by up to 5%."]}}, {"method": "HSEsol, from the polycrystal's moduli", "program": "our DFT code", "structure_from": "HSEsol", "calculation": "small strains in a hybrid", "magnetic_order_of_its_ground_state": "antiferromagnetic", "caution": "Some of these results are doubtful; see the notes after them.", "values": {"Debye temperature": 339}, "vCPU_hours": 48, "longest_run": "Our DFT code, r²SCAN relaxation in a fixed cell for the elastic constants (12 atoms, 1,089 k-points, spin-polarised, 5 steps): 20 min on 16 vCPUs (Intel Xeon)", "notes_on_the_results": {"notes": ["Our DFT code strained the relaxed crystal in HSEsol. Its largest moment is 1.58 μB. Its stresses are corrected for a coarse k-mesh by runs of r²SCAN.", "The constants are rough, as the moments change abruptly under strain.", "With 32 k-points on the coarse mesh in place of 27, the bulk and shear moduli are 129 and 62.4 GPa, and single strains' stiffnesses move by up to 6%."]}}, {"method": "PBE0, from the polycrystal's moduli", "program": "our DFT code", "structure_from": "PBE0", "calculation": "small strains in a hybrid", "magnetic_order_of_its_ground_state": "antiferromagnetic", "notes": ["Our DFT code strained the relaxed crystal in PBE0. Its largest moment is 1.73 μB. Its stresses are corrected for a coarse k-mesh by runs of r²SCAN.", "With unscreened exchange a metal's shear constants may be further off."], "caution": "Some of these results are doubtful; see the notes after them.", "values": {"Debye temperature": 359}, "vCPU_hours": 50, "longest_run": "Our DFT code, PBE0 relaxation in a fixed cell for the elastic constants (12 atoms, 3×3×3 k-mesh, spin-polarised, 5 steps): 47 min on 16 vCPUs (AMD EPYC)", "notes_on_the_results": {"notes": ["With 32 k-points on the coarse mesh in place of 27, the bulk and shear moduli are 123 and 72.1 GPa, and single strains' stiffnesses move by up to 8%."]}}, {"method": "r²SCAN0, from the polycrystal's moduli", "program": "our DFT code", "structure_from": "r²SCAN0", "calculation": "small strains in a hybrid", "magnetic_order_of_its_ground_state": "antiferromagnetic", "notes": ["With unscreened exchange a metal's shear constants may be further off."], "caution": "Some of these results are doubtful; see the notes after them.", "values": {"Debye temperature": 372}, "vCPU_hours": 44, "longest_run": "Our DFT code, r²SCAN0 relaxation in a fixed cell for the elastic constants (12 atoms, 3×3×3 k-mesh, spin-polarised, 5 steps): 25 min on 16 vCPUs (AMD EPYC)", "notes_on_the_results": {"notes": ["Our DFT code strained the relaxed crystal in r²SCAN0. Its largest moment is 1.96 μB. Its stresses are corrected for a coarse k-mesh by runs of r²SCAN.", "With 32 k-points on the coarse mesh in place of 27, the bulk and shear moduli are 118 and 75.8 GPa, and single strains' stiffnesses move by up to 3%."]}}, {"method": "r²SCANh, from the polycrystal's moduli", "program": "our DFT code", "structure_from": "r²SCANh", "calculation": "small strains in a hybrid", "magnetic_order_of_its_ground_state": "antiferromagnetic", "notes": ["With unscreened exchange a metal's shear constants may be further off."], "caution": "Some of these results are doubtful; see the notes after them.", "values": {"Debye temperature": 330}, "vCPU_hours": 34, "longest_run": "Our DFT code, r²SCAN relaxation in a fixed cell for the elastic constants (12 atoms, 1,089 k-points, spin-polarised, 5 steps): 16 min on 16 vCPUs (AMD EPYC)", "notes_on_the_results": {"notes": ["Our DFT code strained the relaxed crystal in r²SCANh. Its largest moment is 1.60 μB. Its stresses are corrected for a coarse k-mesh by runs of r²SCAN.", "With 32 k-points on the coarse mesh in place of 27, the bulk and shear moduli are 122 and 59.4 GPa, and single strains' stiffnesses move by up to 4%."]}}]}, "without_a_value": [{"methods": ["small strains in HSE06, on HSE06 in our DFT code"], "why": "It ran, and gave no value of this that we count. Its report says: There are no reliable elastic constants in HSE06. A strained cell lies 10.1 meV per atom lower than it would if its stress were linear in the strain, so the stresses give no reliable elastic constants. That can happen where a strain lets an open shell's orbitals or spins settle into another state, or where the crystal is near an instability."}, {"methods": ["Christoffel's equation for sound, on RPBE in our DFT code"], "why": "It ran, and gave no value of this that we count. Its report says: Sound, from the elastic constants by our DFT code's RPBE: not settled. A strained cell lies 0.8 meV per atom higher than it would if its stress were linear in the strain, so the stresses give no reliable elastic constants. That can happen where a strain lets an open shell's orbitals or spins settle into another state, or where the crystal is near an instability."}, {"methods": ["Christoffel's equation for sound, on BLYP in our DFT code"], "why": "It ran, and gave no value of this that we count. Its report says: No moduli are given, since the strain ε₆ costs too little to tell whether the crystal is mechanically stable."}, {"methods": ["Christoffel's equation for sound, on BEEF-vdW in VASP", "Christoffel's equation for sound, on PBE in our DFT code"], "why": "It ran, and gave no value of this that we count. Its report says: The crystal is mechanically unstable, and has no moduli: a strain in the proportions ε₁ = ε₂ = −0.5, ε₃ = 1 lowers its energy."}, {"methods": ["Christoffel's equation for sound, on vdW-DF2 in VASP", "Christoffel's equation for sound, on rVV10 in VASP"], "why": "It ran, and gave no value of this that we count. Its report says: The crystal is mechanically unstable, and has no moduli: a strain in the proportions ε₁ = ε₂ = −0.5, ε₃ = 1 lowers its energy. That strain's stiffness is so near zero that a small error could reverse this."}, {"methods": ["Christoffel's equation for sound, on PBE+U in our DFT code"], "why": "Our set-up doesn't run it: It has no ground state to start from. PBE+U's Hubbard U and elements' energies were fitted to oxides, and don't hold in an alloy."}, {"methods": ["small strains in a hybrid, on B3LYP in our DFT code"], "why": "It ran, and gave no value of this that we count. Its report says: There are no reliable elastic constants in B3LYP. A cell loses over half of its gap, as it does where the electrons end in another state."}, {"methods": ["Christoffel's equation for sound, on revTPSS in VASP"], "why": "It ran, and gave no value of this that we count. Its report says: Hill's mean would give a bulk modulus of 155 GPa and a shear modulus of 1.0 GPa. Those may be far off, and don't count as results, since the strain ε₆ costs too little to tell whether the crystal is mechanically stable."}, {"methods": ["Christoffel's equation for sound, on OFR2 in VASP"], "why": "Our set-up doesn't run it: It has no ground state to start from. The electrons settled in another state when the bands were calculated."}], "notes_on_the_results": {"notes_on_several_methods": [{"methods": ["LAK, from the elastic constants", "r²SCAN+D4, from the elastic constants", "r²SCAN, from the elastic constants", "SCAN, from the elastic constants"], "note": "Its relaxed structure has space group I4_1/amd, to within 0.1 Å."}, {"methods": ["HSE06+D3, from the polycrystal's moduli", "HSEsol, from the polycrystal's moduli", "PBE0, from the polycrystal's moduli", "r²SCAN0, from the polycrystal's moduli", "r²SCANh, from the polycrystal's moduli"], "note": "Its relaxed structure has space group I4_1/amd."}, {"methods": ["HSEsol, from the polycrystal's moduli", "PBE0, from the polycrystal's moduli", "r²SCAN0, from the polycrystal's moduli", "r²SCANh, from the polycrystal's moduli"], "note": "r²SCAN has next to no gap there, so that correction is rough."}]}}